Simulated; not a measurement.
{"formula": "NiPd6Ag2", "space_group": "Fmmm", "property": "electric field gradients and quadrupole couplings", "method": {"name": "r²SCAN", "program": "dft", "known_error": "In our tests on 74 crystals, none a known magnet or with a U, 83 quadrupole couplings lay typically 10% from the measured ones, but small ones can be far off, and in four salts with nearly degenerate d orbitals Fe's Mössbauer splittings were mostly 1.6 to 3 times too large."}, "notes": ["The gradients are those of the magnetic state, whose order, uneven filling of the orbitals or slight distortion can give a site a gradient or an asymmetry that the structure's symmetry forbids.", "The remaining notes are on the crystal's structure and ground state.", "r²SCAN can give a metal moments that are too large, or that the real one lacks, and can choose the wrong order."], "caution": "Some of these results are doubtful; see the notes after them.", "values": {"sites": null}, "structure": {"cell": {"a": 3.923, "b": 11.765, "c": 11.737}, "sites": [["Ni", "4a", 0, 0, 0], ["Pd", "8i", 0, 0, 0.3367], ["Pd", "16m", 0, 0.1634, 0.167], ["Ag", "8h", 0, 0.3348, 0]], "relaxed_in": "r²SCAN", "starting_structure": "a calculated one from the Alexandria database"}, "ground_state": {"method": "r²SCAN", "program": "dft", "energy_above_hull_meV_per_atom": 50, "magnetic_order": "ferromagnetic", "kind_of_order_is_decided_in_this_method": false}, "notes_on_the_results": {"notes": ["The gradients are for atoms at rest. Vzz is the tensor's principal value of largest size, in 10²¹ V/m², and η its asymmetry. C_Q is the size of eQVzz/h, for ⁶¹Ni, which has spin 3/2 and Q = +162 mb (Stone, IAEA, INDC(NDS)-0833, 2021). A site's number counts its element's sites in the structure's order. None is given as a value, since a gradient at Ni didn't settle.", "The gradient at Ni didn't settle, since its Vzz of about +10.28 changes by 7.08 on a coarser mesh of k-points.", "Vzz at other sites: Pd1 +2.28, Pd2 +2.98, Ag −1.63. Vzz at Pd1 and Ag is unsure, since it changes much with the k-points.", "At another element's site that isn't called unsure, a coarser mesh of k-points may change the gradient by up to a quarter, or by 0.04 × 10²¹ V/m² where it is small.", "The remaining notes are on the crystal's structure and ground state.", "The magnetic order is undecided, since an order that lay near or below parallel spins in rougher runs has no final run on this structure.", "A distortion to a lower symmetry strains the crystal by up to 0.3% and shifts atoms by up to 0.02 Å, which is averaged out in the structure that is given."]}, "run_times": {"this_property": ["r²SCAN single point with electric field gradients, 2 runs (18 atoms, spin-polarised): 14 min (384 k-points) and 22 min (770 k-points) on 16 vCPUs (AMD EPYC)."]}}